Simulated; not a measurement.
{"formula": "Mn6CoRh", "space_group": "P4/mmm", "property": "electric field gradients and quadrupole couplings", "method": {"name": "r²SCAN", "program": "dft", "known_error": "In our tests on 74 crystals, none a known magnet or with a U, 83 quadrupole couplings lay typically 10% from the measured ones, but small ones can be far off, and in four salts with nearly degenerate d orbitals Fe's Mössbauer splittings were mostly 1.6 to 3 times too large."}, "notes": ["The gradients are for atoms at rest. Vzz is the tensor's principal value of largest size. A coupling is the size of eQVzz/h, for the isotope's tabulated quadrupole moment Q (Stone, IAEA, INDC(NDS)-0833, 2021). A site's number counts its element's sites in the structure's order.", "The gradients are those of the magnetic state, whose order, uneven filling of the orbitals or slight distortion can give a site a gradient or an asymmetry that the structure's symmetry forbids. Where it makes a site's atoms differ, the largest is given. An NQR line leaves out the hyperfine field of that order, which would split it.", "The remaining notes are on the crystal's structure and ground state.", "r²SCAN puts the magnetic metals Cr, Fe and Co too low in energy beside many of their compounds, so one that has been made can seem unstable, most of all where that element is among its competing phases.", "r²SCAN can give a metal moments that are too large, or that the real one lacks, and can choose the wrong order.", "r²SCAN's large moments on Mn made several metals' volumes over 5% too large in our tests."], "caution": "Some of these results are doubtful; see the notes after them.", "structure": {"cell": {"a": 3.895, "c": 7.061}, "sites": [["Mn", "1a", 0, 0, 0], ["Mn", "1b", 0, 0, 0.5], ["Mn", "4i", 0, 0.5, 0.2402], ["Co", "1c", 0.5, 0.5, 0], ["Rh", "1d", 0.5, 0.5, 0.5]], "relaxed_in": "r²SCAN", "starting_structure": "a calculated one from the Alexandria database"}, "values": {"sites": {"Mn1": {"Vzz_1e21_V_per_m2": 0.02}, "Mn2": {"Vzz_1e21_V_per_m2": 0.5, "asymmetry": 0.0, "isotope": "55Mn", "quadrupole_coupling_size_MHz": 4.03, "highest_NQR_line_MHz": 1.21}, "Mn3": {"Vzz_1e21_V_per_m2": 2.24, "asymmetry": 0.6, "isotope": "55Mn", "quadrupole_coupling_size_MHz": 17.8, "highest_NQR_line_MHz": 5.04}, "Co": {"Vzz_1e21_V_per_m2": 1.04, "asymmetry": 0.0, "Vzz_axis": "along c", "isotope": "59Co", "quadrupole_coupling_size_MHz": 10.6, "highest_NQR_line_MHz": 2.27}, "Rh": {"Vzz_1e21_V_per_m2": -1.18, "asymmetry": 0.0}}}, "ground_state": {"method": "r²SCAN", "program": "dft", "energy_above_hull_meV_per_atom": 50, "magnetic_order": "ferrimagnetic"}, "notes_on_the_results": {"notes": ["By Löwdin's projections, Co's d orbitals hold 7.88 electrons, and dxy + dx²−y² − (dxz + dyz)/2 − dz² is +0.04, with z along the axis of Vzz. These counts move charge from anions to cations, so they compare only between sites with like neighbours, and to about 0.03 electron. A positive imbalance makes Vzz more positive, but uneven p orbitals, which aren't counted, often outweigh it.", "At Mn1, Mn2, Mn3 and Rh, a coarser mesh of k-points may change the gradient by up to a quarter, or by 0.04 × 10²¹ V/m² where it is small.", "At Mn1 the asymmetry comes out as 0.00, and 55Mn's coupling and highest NQR line as 0.153 and 0.046 MHz. Only Vzz is given as a value, and it shows only that the gradient is near zero, since in a metal so small a one may be mostly the k-mesh's noise."]}, "run_times": {"this_property": ["r²SCAN single point with electric field gradients, 2 runs (8 atoms, spin-polarised): 40 s (1,728 k-points) and 72 s (3,600 k-points) on 16 vCPUs (AMD EPYC).", "r²SCAN single point (8 atoms, 810 k-points, spin-polarised): 93 s on 4 vCPUs (AMD EPYC).", "Together these used 36 vCPU-minutes."]}}